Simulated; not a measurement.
{"formula": "Tl4Pa3NpO12", "space_group": "Im-3m", "property": "altermagnetism and spin splitting", "method": {"name": "r²SCAN", "program": "dft", "known_error": "Its classing of a given order agreed with a second analysis for all 137 antiferromagnets in our tests, so it is as sure as the calculated order and structure."}, "notes": ["These values belong to the calculated collinear order, which may well not be the real one, and another order would have others.", "In the calculated order, spins are opposed in half of the Np–Np pairs at 7.56 Å and in 2/3 at 8.73 Å. The real crystal's pattern can be another.", "The values leave out spin–orbit coupling.", "The remaining notes are on the crystal's structure and ground state.", "Few compounds of Pa have been made, so a missing competing phase is likelier than usual.", "A partly filled 5f shell has several states in r²SCAN, and a calculation can end in one that is up to 0.1 eV per atom above the lowest, with another gap and another ranking of the magnetic orders.", "The moments on neptunium are the spins alone, without the orbital moment, which opposes the spin and is usually as large or larger. The real moments on neptunium, and their order, may be quite different, or they may vanish.", "r²SCAN puts the filled 5f levels of neptunium too high and the empty ones too low, so the real gap may be much wider than r²SCAN's, as it was by 1.5 to 2 eV in our tests of three dioxides.", "With spin–orbit coupling a gap in r²SCAN is usually too narrow, so it needn't be nearer the real one than the gap without.", "r²SCAN can choose the wrong magnetic order, or give one to a crystal that really has none."], "caution": "The crystal's structure or ground state is in some doubt; see the notes after the results.", "structure": {"cell": {"a": 8.725}, "sites": [["Tl", "8c", 0.25, 0.25, 0.25], ["Pa", "6b", 0, 0.5, 0.5], ["Np", "2a", 0, 0, 0], ["O", "12d", 0.25, 0, 0.5], ["O", "12e", 0.2479, 0, 0]], "relaxed_in": "r²SCAN", "starting_structure": "a calculated one from the Alexandria database"}, "values": {"is_altermagnet": false, "largest_spin_moment_within_a_sphere_μB": 1.83}, "ground_state": {"method": "r²SCAN", "program": "dft", "energy_above_hull_meV_per_atom": 15, "magnetic_order": "antiferromagnetic"}, "notes_on_the_results": {"notes": ["It isn't an altermagnet, since a translation takes one spin's atoms to the other's, which makes the two spins' bands the same at every k-point. None of the orders that were searched is one.", "The remaining notes are on the crystal's structure and ground state.", "In its magnetic order, a distortion strains the crystal by up to 0.3% and shifts atoms by up to 0.07 Å, which is averaged out in the structure that is given.", "The ground state's band edges weren't searched for again with spin–orbit coupling, so its gap with that may be too wide."]}}